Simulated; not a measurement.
{"formula": "Cu2O", "space_group": "Pn-3m", "property": "a dopant's or impurity's charge states, levels and formation energy", "of": {"defect": "Ga on Cu's site"}, "series": ["Guests on Cu's site in Cu2O (Pn-3m)", "Ga on Cu's site in different crystals"], "results": {"r²SCAN": {"method": {"name": "r²SCAN supercell at one k-point, searched from several starting structures in PBEsol, corrected for its size, and set against HSE06's band edges", "program": "VASP 6.6.1 for the supercells and the alignment of the band edges, and our DFT code for the host's permittivities, gap in HSE06 and competing phases, with our own scripts for the search, the relaxations and the size correction", "known_error": "As it's run here, against 16 measured levels of s and p elements on a site (12 in Si or Ge), this method was 0.09 eV off on average, or 7% of the gap (34% at worst), where guessing mid-gap is 31% off. That passed our mark. It gave no value for 2 more. The tests of the method as it's run here weren't blind: the calculation, and our rules for which values count, were refined after results on those cases had been seen, though nothing was fitted to them. Formation energies were checked only for 8 interstitial 3d metals in Si, and were 0.43 eV (16%) from measured ones on average, and mostly too low.", "formation_energies": "They are VASP's, all raised by 0.02 eV, which is our DFT code's difference from it on single points at a charge of 0, each with its own elements. That is because VASP's PAW files here are lighter."}, "values": {"host_band_gap_in_HSE06_eV": 2.03, "stable_charges": [2, 1, 0], "further_charges_may_be_stable": true, "transition_levels": [{"charges": "+2/+1", "above_valence_band_eV": 0.24, "below_conduction_band_eV": 1.79}, {"charges": "+1/0", "above_valence_band_eV": 0.89, "below_conduction_band_eV": 1.14}], "formation_energy_with_fermi_level_at_valence_band_top_eV": {"+2": 1.94, "+1": 2.18, "0": 3.07}, "formation_energy_with_fermi_level_in_mid_gap_eV": 3.07, "growth_for_these_energies": {"favours_the_defect": "most", "chemical_potentials_from_elements_at_0_K_eV": {"Ga": -2.9, "Cu": 0.0}, "in_equilibrium_with": ["the phases into which the crystal would decompose, in its place", "solid CuO from the Materials Project", "solid CuGaO₂ from the Materials Project"]}, "unpaired_electrons": {"+2": 0, "+1": 1, "0": 0}}, "bader_charges": {"method": "Bader's partition of r²SCAN's density in our DFT code, on VASP's structures and spins, in units of e. They are usually much smaller than formal charges.", "by_the_cell's_charge": {"+2": {"guest": 1.15, "atom_that_it_replaces": 0.57, "nearest_neighbours": [{"element": "O", "count": 2, "mean_charge": -1.18, "in_the_perfect_crystal": -1.15}]}, "+1": {"guest": 0.98, "atom_that_it_replaces": 0.57, "nearest_neighbours": [{"element": "O", "count": 2, "mean_charge": -1.19, "in_the_perfect_crystal": -1.15}]}, "0": {"guest": 0.74, "atom_that_it_replaces": 0.57, "nearest_neighbours": [{"element": "O", "count": 2, "mean_charge": -1.18, "in_the_perfect_crystal": -1.15}]}}}, "second_code": {"method": "Our DFT code repeated the stable states in r²SCAN as single points on VASP's structures and spins, with its own PAW files and its own energies of the elements. It then searched each for a lower electronic state, with the spin free and the atoms held. The structures, the band edges, any change in a larger supercell and any hydrogen-like estimate are taken from the first calculation, so those aren't checked.", "levels_above_valence_band": {"(+2/+1)": {"VASP_eV": 0.24, "dft_eV": 0.26, "difference_as_percent_of_the_gap": 1.1}, "(+1/0)": {"VASP_eV": 0.89, "dft_eV": 0.9, "difference_as_percent_of_the_gap": 0.5}}, "formation_energy_from_the_elements_in_mid_gap": {"VASP_eV": 0.15, "dft_eV": 0.16, "difference_as_percent": 12.3}, "search_by_charge": {"+2": "It found no state more than 0.05 eV lower.", "+1": "It found no state more than 0.05 eV lower.", "0": "It found no state more than 0.05 eV lower."}}, "g0w0": {"method": "Our DFT code ran G₀W₀ from r²SCAN, without spin–orbit coupling, on the host's own cell, with a k-mesh of 4×4×4, and on the defect's closed shells, with the supercell's 54 sites and one k-point. A closed shell's quasiparticle gives the level with the atoms held, and our own code corrects that for the cell's size, taking its charge as a point. VASP's energy of the relaxation that follows is added where an electron leaves, and subtracted where one arrives. A level that takes several electrons at once is the mean of its steps. These levels weren't converged in the cell's size or checked against measurements, and a d or f level can depend strongly on the functional from which G₀W₀ starts.", "host's_gap_eV": 1.7, "levels": {"(+1/0)": {"r²SCAN's_level_as_percent_of_HSE06's_gap": 44, "G₀W₀'s_level_above_its_valence_band_eV": 0.57, "as_percent_of_its_gap": 33, "steps": [{"from_charge": 0, "to_charge": 1, "G₀W₀'s_level_with_the_atoms_held_eV": 0.4, "r²SCAN's_relaxation_energy_eV": 0.17}]}}}}, "HSE06": {"method": {"name": "HSE06 supercell at one k-point, with the atoms relaxed from where r²SCAN left them after a search in PBEsol, and corrected for its size", "program": "Our DFT code, after the semilocal runs in VASP 6.6.1, with our own scripts for the search, the relaxations and the size correction", "known_error": "As it's run here, against 18 measured levels of s and p elements on a site (13 in Si or Ge), this method was 0.08 eV off on average, or 9% of the gap (36% at worst), and mostly too high, where guessing mid-gap is 32% off. That passed our mark. The tests of the method as it's run here weren't blind: the calculation, and our rules for which values count, were refined after results on those cases had been seen, though nothing was fitted to them."}, "values": {"host_band_gap_eV": 2.03, "stable_charges": [1, 0], "further_charges_may_be_stable": true, "transition_levels": [{"charges": "+1/0", "above_valence_band_eV": 0.76, "below_conduction_band_eV": 1.27}], "capture_of_a_carrier": {"charge_before": 1, "captures": "electron", "zero_phonon_line_eV": 1.27, "relaxation_energy_eV": 0.2, "mean_phonon_energy_meV": 53, "huang_rhys_factor": 3.7, "classical_barrier_to_nonradiative_capture_eV": 1.46, "emission_peak_if_radiative_eV": 1.07, "emission_width_at_300_K_eV": 0.27}}}, "DD-RSH-CAM": {"method": {"name": "DD-RSH-CAM supercell at one k-point, with the atoms relaxed from where r²SCAN left them after a search in PBEsol, and corrected for its size", "program": "Our DFT code, after the semilocal runs in VASP 6.6.1, with our own scripts for the search, the relaxations and the size correction", "known_error": "As it's run here, against 16 measured levels of s and p elements on a site (13 in Si or Ge), this method was 0.10 eV off on average, or 10% of the gap (42% at worst), and mostly too high, where guessing mid-gap is 31% off. That passed our mark. It gave no value for 2 more. The tests of the method as it's run here weren't blind: the calculation, and our rules for which values count, were refined after results on those cases had been seen, though nothing was fitted to them."}, "values": {"host_band_gap_eV": 2.34, "stable_charges": null, "transition_levels": [{"charges": "+1/0", "above_valence_band_eV": null, "below_conduction_band_eV": null}]}}}, "formation_energy_from_the_elements_in_mid_gap": {"about": "The guest comes from its element at 0 K, and any atom that it replaces returns to its own, so no compound limits their chemical potentials. The Fermi level is in the middle of HSE06's gap, and each method has its own lowest charge there. The elements have r²SCAN's structures and magnetic orders in each method, but for weak moments and moves worth under 0.05 eV, and any change that r²SCAN found in a larger supercell is added in each. Unless it's noted otherwise, the r²SCAN and rev-vdW-DF2 values are VASP's, shifted by our DFT code's difference from it on single points in r²SCAN. The HSE06 value comes from the same code and supercells as its levels, with no dispersion forces. The rev-vdW-DF2 value comes from single points in VASP on r²SCAN's structures and spins, at each charge within 0.5 eV of the lowest in r²SCAN. HSE06's and rev-vdW-DF2's formation energies haven't been checked against measurements.", "r²SCAN": {"program": "VASP, shifted towards our DFT code", "charge": 0, "energy_eV": 0.16}, "HSE06": {"program": "our DFT code", "charge": 0, "energy_eV": 0.59, "by_charge_with_fermi_level_at_valence_band_top_eV": {"+1": -0.18, "0": 0.59}}, "rev-vdW-DF2": {"program": "VASP, shifted towards our DFT code", "charge": 0, "energy_eV": -0.02}, "agreement": {"on_the_sign": "too near zero to tell", "spread_eV": 0.61, "spread_as_percent_of_the_mean_size": 238}}, "explaining_quantities": {"about": "These are for the first supercell, and the charges that came out stable, except those whose energy is only an estimate. Each functional relaxes from the last one's structure, and stops once it's predicted to gain under 8 meV more (16 in r²SCAN, after its first step), so distances may be a few hundredths of an Å off its own minimum, or still the last one's. One k-point can split bonds that should be equal, by as much as 6% for a soft centre in a narrow gap, and so a splitting of that size doesn't show a real distortion. A guest's move off its site may be false too. Orbitals are Kohn–Sham ones at the supercell's one k-point, which misses the band edges, and count from that functional's own valence-band top with no correction for the cell's charge, so they aren't transition levels. The nearest atoms needn't all be bonded.", "host_band_edges_on_r²SCAN's_structure_with_the_mean_potentials_aligned": {"r²SCAN": {"valence_band_top_eV": 0.0, "conduction_band_bottom_eV": 0.79}, "HSE06": {"valence_band_top_eV": -0.82, "conduction_band_bottom_eV": 1.21}}, "host_static_permittivity_in_r²SCAN_principal_values": [9.2, 9.2, 9.2], "r²SCAN": {"moments_and_shares": "within VASP's atomic spheres", "nearest_atoms_of_the_replaced_atom_Å": {"O": [1.84, 1.84]}, "by_charge": {"+2": {"nearest_atoms_Å": {"O": [1.88, 1.89]}, "guest_off_its_site_Å": 0.74, "largest_move_of_a_host_atom_Å": 0.19, "the_cell's_moment_μB": 0, "highest_filled_orbital": {"eV": -0.22, "percent_on_the_guest": 0}, "lowest_empty_orbital": {"eV": -0.02, "percent_on_the_guest": 11}}, "+1": {"nearest_atoms_Å": {"O": [1.93, 1.93]}, "guest_off_its_site_Å": 0.74, "largest_move_of_a_host_atom_Å": 0.22, "the_cell's_moment_μB": 1, "moment_on_the_guest_μB": 0.13, "highest_filled_orbital": {"eV": -0.1, "percent_on_the_guest": 10}, "lowest_empty_orbital": {"eV": 0.27, "percent_on_the_guest": 12}}, "0": {"nearest_atoms_Å": {"O": [2.03, 2.03]}, "guest_off_its_site_Å": 0.73, "largest_move_of_a_host_atom_Å": 0.32, "the_cell's_moment_μB": 0, "highest_filled_orbital": {"eV": 0.16, "percent_on_the_guest": 13}, "lowest_empty_orbital": {"eV": 1.29, "percent_on_the_guest": 2}}}}, "HSE06": {"moments_and_shares": "Hirshfeld's and Voronoi's, in our DFT code", "nearest_atoms_of_the_replaced_atom_Å": {"O": [1.84, 1.84]}, "by_charge": {"+1": {"nearest_atoms_Å": {"O": [1.89, 1.89]}, "guest_off_its_site_Å": 0.7, "largest_move_of_a_host_atom_Å": 0.21, "the_cell's_moment_μB": 1, "moment_on_the_guest_μB": 0.15, "highest_filled_orbital": {"eV": 0.05, "percent_on_the_guest": 17}, "lowest_empty_orbital": {"eV": 1.36, "percent_on_the_guest": 17}}, "0": {"nearest_atoms_Å": {"O": [2.01, 2.01]}, "guest_off_its_site_Å": 0.65, "largest_move_of_a_host_atom_Å": 0.25, "the_cell's_moment_μB": 0, "highest_filled_orbital": {"eV": 0.51, "percent_on_the_guest": 20}, "lowest_empty_orbital": {"eV": 2.52, "percent_on_the_guest": 3}}}}, "DD-RSH-CAM": {"moments_and_shares": "Hirshfeld's and Voronoi's, in our DFT code", "nearest_atoms_of_the_replaced_atom_Å": {"O": [1.84, 1.84]}, "by_charge": {"+1": {"is_settled": false, "nearest_atoms_Å": {"O": [1.88, 1.88]}, "guest_off_its_site_Å": 0.66, "largest_move_of_a_host_atom_Å": 0.19, "the_cell's_moment_μB": 1, "moment_on_the_guest_μB": 0.04, "highest_filled_orbital": {"eV": 0.68, "percent_on_the_guest": 3}, "lowest_empty_orbital": {"eV": 2.81, "percent_on_the_guest": 14}}, "0": {"is_settled": false, "nearest_atoms_Å": {"O": [1.97, 1.97]}, "guest_off_its_site_Å": 0.6, "largest_move_of_a_host_atom_Å": 0.24, "the_cell's_moment_μB": 0, "highest_filled_orbital": {"eV": 0.74, "percent_on_the_guest": 23}, "lowest_empty_orbital": {"eV": 2.93, "percent_on_the_guest": 3}}}}}, "structure": {"host": {"relaxed_in": "r²SCAN", "relaxed_by": "our DFT code", "origin_choice": 2, "cell": {"a": 4.247}, "sites": [["Cu", "4b", 0, 0, 0], ["O", "2a", 0.25, 0.25, 0.25]], "starting_structure": "a measured one from the Crystallography Open Database"}, "defect_in_r²SCAN": {"supercell_vectors_Å": [[0.0, -4.247, -8.493], [-8.493, 0.0, 4.247], [-4.247, 8.493, 0.0]], "the_16_nearest_atoms_from_the_guest_by_charge_Å": {"+2": [["O", -1.55, -0.37, -1.01], ["O", 0.39, 1.61, 0.92], ["Cu", 1.74, -1.7, -0.06], ["Cu", -0.45, -1.67, 1.96], ["Cu", 1.65, 0.47, -2.0], ["Cu", 1.54, 0.69, 2.1], ["Cu", -0.65, -1.55, -2.19], ["O", 0.59, -2.8, 0.92], ["Cu", -2.62, -1.57, -0.07], ["O", 2.84, -0.59, -1.07], ["Cu", 1.55, 2.69, -0.04], ["Cu", -2.64, 0.46, 2.09], ["Cu", -2.63, 0.66, -2.1], ["Cu", -0.59, 2.68, 2.06], ["O", 0.57, 1.53, -3.05], ["O", -1.5, -0.62, 3.06]], "+1": [["O", 1.66, 0.46, 0.86], ["O", -0.29, -1.52, -1.14], ["Cu", -1.71, 1.8, -0.06], ["Cu", -1.63, -0.39, 1.97], ["Cu", 0.79, 1.68, 2.04], ["Cu", -1.46, -0.59, -2.29], ["Cu", 0.51, 1.73, -2.15], ["Cu", -1.46, -2.6, -0.18], ["O", -2.8, 0.7, 1.0], ["O", -0.55, 2.84, -1.11], ["Cu", 2.7, 1.66, -0.09], ["Cu", 0.57, -2.6, 2.04], ["O", -0.54, -1.48, 2.99], ["Cu", 2.75, -0.54, 1.96], ["Cu", 0.7, -2.58, -2.28], ["Cu", 2.72, -0.4, -2.26]], "0": [["O", -0.3, -1.57, -1.24], ["O", 1.74, 0.52, 0.9], ["Cu", -1.77, 1.92, -0.06], ["Cu", -1.69, -0.36, 2.04], ["Cu", 0.82, 1.72, 2.03], ["Cu", -1.46, -0.59, -2.33], ["Cu", 0.51, 1.78, -2.2], ["Cu", -1.46, -2.61, -0.24], ["O", -2.79, 0.77, 1.03], ["O", -0.54, 2.86, -1.13], ["Cu", 2.77, 1.71, -0.04], ["Cu", 0.56, -2.56, 2.05], ["O", -0.56, -1.46, 3.02], ["Cu", 2.82, -0.48, 1.98], ["Cu", 2.72, -0.39, -2.29], ["Cu", 0.69, -2.62, -2.36]]}}}, "notes": {"on all the methods": ["Charges from +2 to 0 were calculated, in a supercell of 54 atoms whose images lie 9.5 Å apart. There, at one mean-value k-point, away from Γ, VASP relaxed 33 defect structures with PBEsol, and then, with r²SCAN, the best at each charge that the defect held. A relaxation stops, often at its first step in the second functional, once it is predicted to gain under 4 meV more in the first or 8 meV in the second (16 after its first step), and that gain is counted. One that runs out of steps may have up to 50 meV left. The size correction (after Kumagai and Oba) uses a static permittivity of 9.2. Of the structures in PBEsol, 20 began from random distortions, at charges of +2, +1 and 0. Where PBEsol left other forms near the best there, the lowest few were relaxed in r²SCAN too. That stage, with its finds carried to nearby charges, lowered the first supercell's own state by 0.05 eV at +2.", "With r²SCAN, VASP also ran the states that are stable or nearly so in a larger supercell, of 120 atoms whose images lie 12.7 Å apart, but at a charge of +2, a filled level lies too near an empty one there to be sure that it holds its electrons. So they all keep the first cell's energies, of which that state's is less sure than usual.", "Only the nearest neighbours are listed, so longer bonds may be left out.", "Every value leaves out spin–orbit coupling, which in r²SCAN narrows the host's gap by 0.09 eV (11%).", "The host was relaxed with its symmetry kept. On a coarser k-mesh that both codes took, VASP's gap with the supercell's PAW files differs from our DFT code's in HSE06 by +0.007 eV (+0.4%), and in DD-RSH-CAM by +0.018 eV (+0.8%).", "DD-RSH-CAM's share of exact exchange comes from the electronic permittivity in r²SCAN, and wasn't made self-consistent. Fitted to the screening in the random-phase approximation on r²SCAN's bands, its inverse range is 1.37 Å⁻¹.", "The search can still miss a lower structure. In 91 settled defects of a random sample, twelve further random starting structures at each charge that they held lowered the least energy at some Fermi level by over 0.1 eV in 11, in r²SCAN's first supercell. The median of those falls was 0.4 eV (17% of the gap), and the largest 1.9 eV. Counting unstable charges too, 27 of 424 states fell by over 0.1 eV. This record's values include no such further random structures.", "At a charge of +2, the stage with random starts replaced the search's earlier state, for a gain of under 0.5 eV. That earlier state didn't go on to any larger supercell or hybrid, where it could be the lower. ", "To scale any error here, 0.1 eV is 4.9% of this crystal's gap in HSE06. The tests and other runs of ours that the methods' notes cite mostly used earlier builds of the programs."], "on r²SCAN": ["Aligned by the mean electrostatic potential, HSE06's valence-band top lies 0.82 eV below r²SCAN's, and its conduction-band bottom 0.42 eV above r²SCAN's, whose gap is 0.79 eV with the supercell's settings. Unless it is said below, a deep level stays put while those edges move, so its depth changes by that edge's shift.", "At a charge of +2, it has 2 O at 1.89 Å, where Cu had 2 O at 1.84 Å, and lies 0.7 Å off the site. At a charge of +1, with one unpaired electron and 47% of the atoms' spin on two Cu and one Ga, it has 2 O at 1.93 Å, where Cu had 2 O at 1.84 Å, and lies 0.7 Å off the site. At a charge of 0, it has 2 O at 2.03 Å, where Cu had 2 O at 1.84 Å, and lies 0.7 Å off the site.", "These energies put the crystal 34 meV per atom above its competing phases of other formulas, so it is taken as level with them, which narrows the chemical potentials' range or fixes them.", "Of that relaxation, 0.02 eV is the correction for the cell's size, mostly for the ions' polarisation beyond it. The motion and its forces are only those within the cell. By the forces that set off that motion, the phonons' mean energy is 45 meV. That makes the band 0.16 eV wide at half its height in the cold, and 0.19 eV at 300 K. The two states' parabolas cross 2.6 eV up, which is the classical barrier to capture without light. Any error in HSE06's gap passes into these energies. Stiff modes rule the phonons' mean energy, and far softer ones the atoms' motion, so that Huang–Rhys factor can't be trusted. In our tests of an earlier version of this method in GaN, emission peaks were 0.15 to 0.9 eV too low, or 4 to 26% of its gap.", "No run was made at a negative charge, since the search stops where PBEsol shows no level of the defect's own for more electrons, so such a state isn't ruled out. That near the valence-band top, and at so high a charge, (+2/+1) may not lie in the gap at all, given the error of the correction for the cell's size.", "O₂ is taken as no richer than at 1000 K and 1 bar, and all else is at 0 K.", "The level (+2/+1) lies inside r²SCAN's own valence band, and would leave the gap if it moved with that edge to HSE06's.", "The chemical potentials rest on energies at 0 K in r²SCAN, by our DFT code, of the elements, the host and any competing phases, each relaxed within its symmetry and searched for lower magnetic states in small cells. Those phases were picked from lists of known and predicted crystals by earlier calculations and learned potentials' estimates, so one may have been missed. Unmeasured cells that seem to be only the host with a little of the guest weren't counted."], "on HSE06": ["Our DFT code then relaxed the perfect cell and three of the defect's structures in HSE06, on the same lattice. The perfect cell's atoms hardly moved. The valence-band top is the perfect cell's highest level, moved by HSE06's step from its k-point to the true top, and the gap of 2.0 eV is HSE06's by our DFT code.", "At each structure's end our DFT code searched for a lower electronic state, with the net spin free. The atoms were held in that search, so it can miss a state that is lower only once they have moved. For the states that count it found none more than 0.03 eV lower.", "As the Fermi level rises through the gap, the defect's charge goes from +1 to 0. (+1/0) lies 0.76 eV above the valence-band top and 1.27 eV below the conduction-band bottom. No negative state was found to be stable in the gap.", "Counting from the valence-band top, the study from r²SCAN's energies, in the same gap, has (+2/+1) at 0.24 eV; (+1/0) at 0.89 eV.", "At a charge of +1, with one unpaired electron and 56% of the atoms' spin on two Cu and one Ga, it has 2 O at 1.89 Å, where Cu had 2 O at 1.84 Å, and lies 0.7 Å off the site. At a charge of 0, it has 2 O at 2.01 Å, where Cu had 2 O at 1.84 Å, and lies 0.7 Å off the site.", "The defect's own relaxation in HSE06 gained 0.14 eV at +2, 0.04 eV at +1 and 0.05 eV at 0.", "At a charge of +1 the defect can capture an electron from the conduction-band bottom, which frees 1.27 eV. The atoms then move, by 2.3 amu^½ Å in mass-weighted distance, and give 0.20 eV to phonons, so the emission peaks at 1.07 eV. Of that relaxation, 0.02 eV is the correction for the cell's size, mostly for the ions' polarisation beyond it. The motion and its forces are only those within the cell. By the forces that set off that motion, the phonons' mean energy is 53 meV, and so the Huang–Rhys factor is 3.7. That makes the band 0.24 eV wide at half its height in the cold, and 0.27 eV at 300 K. The two states' parabolas cross 1.5 eV up, which is the classical barrier to capture without light. Any error in HSE06's gap passes into these energies. Stiff modes rule the phonons' mean energy, so the Huang–Rhys factor is a lower bound. This hybrid's light, as it's calculated here, wasn't checked against measurement.", "No run was made at a negative charge, since the search stops where PBEsol shows no level of the defect's own for more electrons, so such a state isn't ruled out."], "on DD-RSH-CAM": ["Our DFT code then relaxed the perfect cell and three of the defect's structures in DD-RSH-CAM, on the same lattice. The perfect cell's atoms hardly moved. The valence-band top is the perfect cell's highest level, moved by DD-RSH-CAM's step from its k-point to the true top, and the gap of 2.3 eV is DD-RSH-CAM's by our DFT code. DD-RSH-CAM's share of exact exchange falls from 100% at short range to 12% at long range, which is the inverse of the crystal's electronic permittivity, and is half way between at 0.3 Å. In our tests DD-RSH-CAM gives Cu₂O its measured gap, but makes those of CuCl, CuBr and CuI 0.5 to 0.8 eV too wide.", "At each structure's end our DFT code searched for a lower electronic state, with the net spin held, since that search didn't finish in the perfect cell. The atoms were held in that search, so it can miss a state that is lower only once they have moved. For the states that count it found none more than 0.03 eV lower.", "As the Fermi level rises through the gap, the defect's charge seems to go from +1 to 0. (+1/0) isn't settled, and came out 2.00 eV above the valence-band top and 0.34 eV below the conduction-band bottom. No negative state was found to be stable in the gap.", "Counting from the valence-band top, the study from r²SCAN's energies, in HSE06's gap of 2.0 eV, has (+2/+1) at 0.24 eV; (+1/0) at 0.89 eV.", "At a charge of +1, with one unpaired electron and 31% of the atoms' spin on seven Cu, it has 2 O at 1.88 Å, where Cu had 2 O at 1.84 Å, and lies 0.7 Å off the site. At a charge of 0, it has 2 O at 1.97 Å, where Cu had 2 O at 1.84 Å, and lies 0.6 Å off the site.", "The defect's own relaxation in DD-RSH-CAM gained 0.30 eV at +2, 0.10 eV at +1 and 0.11 eV at 0.", "The following capture's numbers are only for information, and aren't settled, since its level isn't. At a charge of 0 the defect can capture a hole from the valence-band top, which frees 2.00 eV. The atoms then move, by 2.2 amu^½ Å in mass-weighted distance, and give 0.25 eV to phonons, so the emission peaks at 1.75 eV. Of that relaxation, 0.04 eV is the correction for the cell's size, mostly for the ions' polarisation beyond it. The motion and its forces are only those within the cell. By the forces that set off that motion, the phonons' mean energy is 42 meV, and so the Huang–Rhys factor is 5.8. That makes the band 0.24 eV wide at half its height in the cold, and 0.29 eV at 300 K. The two states' parabolas cross 3.1 eV up, which is the classical barrier to capture without light. Any error in DD-RSH-CAM's gap passes into these energies.", "No run was made at a negative charge, since the search stops where PBEsol shows no level of the defect's own for more electrons, so such a state isn't ruled out."]}, "run_times": ["HSE06 single point, with a search for lower states, in our DFT code, 2 runs (54 atoms): 109 to 450 s each on 8 vCPUs (AMD EPYC).", "HSE06 relaxation, with a search for lower states, in our DFT code, 4 runs (54 atoms): 210 to 1,978 s each on 8 vCPUs (AMD EPYC, Intel Xeon).", "HSE06 band edges of the host in our DFT code (6 atoms): 7 s on 16 vCPUs (AMD EPYC).", "DD-RSH-CAM single point, with a search for lower states, in our DFT code, 2 runs (54 atoms): 1,059 to 2,666 s each on 8 vCPUs (AMD EPYC).", "DD-RSH-CAM relaxation, with a search for lower states, in our DFT code, 5 runs (54 atoms): 213 to 2,236 s each on 8 vCPUs (AMD EPYC, Intel Xeon).", "DD-RSH-CAM band edges of the host in our DFT code (6 atoms): 8 s on 16 vCPUs (AMD EPYC).", "HSE06 single point of a reference in our DFT code, 2 runs (1 to 4 atoms): 37 to 38 s each on 8 vCPUs (AMD EPYC).", "r²SCAN single point, with a search for lower states, in our DFT code, 4 runs (54 atoms): 69 to 103 s each on 8 vCPUs (AMD EPYC, Intel Xeon).", "r²SCAN single point of a reference in our DFT code, 2 runs (1 to 4 atoms): 4 s each on 8 vCPUs (AMD EPYC).", "G₀W₀ of the host in our DFT code (6 atoms): 28 s on 16 vCPUs (Intel Xeon).", "G₀W₀ of a doped supercell in our DFT code (54 atoms): 55 s on 16 vCPUs (AMD EPYC)."]}